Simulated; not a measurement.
{"formula": "TlGdP4O12", "space_group": "C2/c", "property": "electric field gradients and quadrupole couplings", "method": {"name": "r²SCAN", "program": "dft", "known_error": "In our tests on 74 crystals, none a known magnet or with a U, 83 quadrupole couplings lay typically 10% from the measured ones, but small ones can be far off, and in four salts with nearly degenerate d orbitals Fe's Mössbauer splittings were mostly 1.6 to 3 times too large."}, "notes": ["The gradients are for atoms at rest. Vzz is the tensor's principal value of largest size. A coupling is the size of eQVzz/h, for the isotope's tabulated quadrupole moment Q (Stone, IAEA, INDC(NDS)-0833, 2021). A site's number counts its element's sites in the structure's order.", "Spin–orbit coupling is left out, which can move the gradients at and beside Tl and Gd. In our tests it moved some heavy elements' by next to nothing, and Bi's in Bi₂Se₃ by over half.", "The gradient at Gd is less sure than the known error says: in our tests on three metals, Gd's was 0.4 to 1.6 times the measured one.", "We haven't compared a gradient at Tl with measurement, so the known error doesn't cover it.", "The gradients are those of the magnetic state, whose order, uneven filling of the orbitals or slight distortion can give a site a gradient or an asymmetry that the structure's symmetry forbids. Where it makes a site's atoms differ, the largest is given. An NQR line leaves out the hyperfine field of that order, which would split it.", "The remaining notes are on the crystal's structure and ground state.", "The gap in r²SCAN is typically 20 to 30% too narrow, by our tests.", "With spin–orbit coupling a gap in r²SCAN is usually too narrow, so it needn't be nearer the real one than the gap without.", "r²SCAN can choose the wrong magnetic order, or give one to a crystal that really has none."], "caution": "The crystal's structure or ground state is in some doubt; see the notes after the results.", "values": {"sites": {"Tl": {"Vzz_1e21_V_per_m2": -5.18, "asymmetry": 0.31}, "Gd": {"Vzz_1e21_V_per_m2": -3.61, "asymmetry": 0.5, "isotope": "155Gd", "quadrupole_coupling_size_MHz": 111, "highest_NQR_line_MHz": 57.6}, "P1": {"Vzz_1e21_V_per_m2": -7.43, "asymmetry": 0.68}, "P2": {"Vzz_1e21_V_per_m2": -7.77, "asymmetry": 0.59}, "O1": {"Vzz_1e21_V_per_m2": 8.52, "asymmetry": 0.1, "Vzz_axis": "towards a neighbouring P", "isotope": "17O", "quadrupole_coupling_size_MHz": 5.28, "highest_NQR_line_MHz": 1.58}, "O2": {"Vzz_1e21_V_per_m2": 13.6, "asymmetry": 0.25, "Vzz_axis": "at 23° to its shortest bond (to P)", "isotope": "17O", "quadrupole_coupling_size_MHz": 8.39, "highest_NQR_line_MHz": 2.49}, "O3": {"Vzz_1e21_V_per_m2": 13.9, "asymmetry": 0.39, "Vzz_axis": "at 20° to its shortest bond (to P)", "isotope": "17O", "quadrupole_coupling_size_MHz": 8.63, "highest_NQR_line_MHz": 2.52}, "O4": {"Vzz_1e21_V_per_m2": 8.57, "asymmetry": 0.39, "Vzz_axis": "towards a neighbouring P", "isotope": "17O", "quadrupole_coupling_size_MHz": 5.3, "highest_NQR_line_MHz": 1.55}, "O5": {"Vzz_1e21_V_per_m2": 8.64, "asymmetry": 0.38, "Vzz_axis": "towards a neighbouring P", "isotope": "17O", "quadrupole_coupling_size_MHz": 5.35, "highest_NQR_line_MHz": 1.56}, "O6": {"Vzz_1e21_V_per_m2": 8.68, "asymmetry": 0.23, "Vzz_axis": "towards a neighbouring P", "isotope": "17O", "quadrupole_coupling_size_MHz": 5.37, "highest_NQR_line_MHz": 1.59}}}, "structure": {"cell": {"a": 7.842, "b": 12.676, "c": 10.513, "beta": 110.85}, "sites": [["Tl", "4e", 0, 0.178, 0.25], ["Gd", "4e", 0, 0.8776, 0.25], ["P", "8f", 0.0398, 0.3322, 0.9936], ["P", "8f", 0.2183, 0.4778, 0.4395], ["O", "8f", 0.0591, 0.2488, 0.6052], ["O", "8f", 0.0682, 0.4301, 0.9081], ["O", "8f", 0.1007, 0.3749, 0.4385], ["O", "8f", 0.1452, 0.0063, 0.4205], ["O", "8f", 0.2091, 0.3037, 0.1089], ["O", "8f", 0.2218, 0.0315, 0.6785]], "relaxed_in": "r²SCAN", "starting_structure": "a guess, made by putting other elements into another crystal's structure, and relaxing or resizing it with learned potentials"}, "ground_state": {"method": "r²SCAN", "program": "dft", "energy_above_hull_meV_per_atom": 0, "magnetic_order": "ferromagnetic", "kind_of_order_is_decided_in_this_method": false}, "notes_on_the_results": {"notes": ["By Löwdin's projections, O2's p orbital along the axis of Vzz holds 1.47 electrons, and the two across it 1.81 each on average; O3's p orbital along the axis of Vzz holds 1.48 electrons, and the two across it 1.81 each on average; O6's p orbital along the axis of Vzz holds 1.55 electrons, and the two across it 1.76 each on average. These counts move charge from anions to cations, so they compare only between sites with like neighbours, and to about 0.03 electron. In our tests such counts followed large changes of a gradient, but not always those of about 10%.", "The remaining notes are on the crystal's structure and ground state.", "The magnetic order is undecided, since the lowest states are too close to rank with confidence."]}, "run_times": {"this_property": ["r²SCAN single point with electric field gradients (36 atoms, 100 k-points, spin-polarised): 1.8 min on 16 vCPUs (Intel Xeon).", "r²SCAN single point (36 atoms, 100 k-points, spin-polarised): 69 s on 16 vCPUs (AMD EPYC).", "Together these used 46 vCPU-minutes."]}}